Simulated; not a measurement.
{"formula": "Ni5Rh6Cu", "space_group": "Immm", "property": "relaxed structure and formation energy", "method": {"name": "r²SCAN", "program": "dft", "known_error": "On magnetic metals in our tests, it missed measured formation enthalpies by 0.08 eV per atom and volumes by 2% on average. Its competing phases and elements may have used any of our builds. Put on one zero, their energies agreed within 0.13 meV per atom in nine of ten, but about one magnetic run in fifty ended in another state."}, "notes": ["A learned potential took the relaxation's first steps, and DFT finished it. No distortion of lower symmetry was looked for, except any that an order of spins or orbitals brings, so the crystal may be unstable against one.", "The hull is built from a list of measured and predicted phases of these elements, in the same method. Most of those were relaxed by a learned potential and then loosely by DFT, which in a few left the potential's cell as it was.", "In our tests the cohesive energies of 22 transition metals missed by 0.4 eV per atom on average, and a compound carries its elements' errors in proportion.", "The states at the Fermi level are averaged over about 0.1 eV.", "A label such as Ni1 counts that element's sites, in the structure's order.", "The formation energy is relative to ferromagnetic fcc Ni, fcc Rh and fcc Cu.", "Our list of phases has no other structure of this formula, so none was compared.", "The calculation leaves out spin–orbit coupling, which is strong on Rh, and can change or remove the moments, and with them the order and any gap.", "r²SCAN can give a metal moments that are too large, or that the real one lacks, and can choose the wrong order."], "structure": {"cell": {"a": 3.709, "b": 7.27, "c": 11.148}, "sites": [["Ni", "2a", 0, 0, 0], ["Ni", "4i", 0, 0, 0.3283], ["Ni", "4j", 0.5, 0, 0.1684], ["Rh", "4h", 0, 0.2521, 0.5], ["Rh", "8l", 0, 0.2493, 0.1667], ["Cu", "2d", 0.5, 0, 0.5]], "relaxed_in": "r²SCAN", "before_relaxation": {"source": "a calculated one from the Alexandria database", "space_group": "Immm", "cell": {"a": 3.772, "b": 7.159, "c": 11.321}, "sites": [["Ni", "2a", 0, 0, 0], ["Ni", "4i", 0, 0, 0.335], ["Ni", "4j", 0.5, 0, 0.1682], ["Rh", "4h", 0, 0.2556, 0.5], ["Rh", "8l", 0, 0.247, 0.1677], ["Cu", "2d", 0.5, 0, 0.5]]}}, "values": {"formation_energy_eV_per_atom": 0.054, "energy_above_hull_meV_per_atom": 56, "cohesive_energy_eV_per_atom": 4.93, "band_gap_eV": 0.0, "states_at_fermi_level_per_eV_per_atom": 1.06, "unenhanced_sommerfeld_coefficient_mJ_per_K2_per_mol_of_atoms": 2.51, "density_g_per_cm3": 10.77, "volume_Å3_per_atom": 12.52, "magnetic_order": "ferromagnetic", "kind_of_order_is_decided_in_this_method": true, "net_moment_μB_per_formula_unit": 10.04, "dimensions_of_bonding": 3, "is_polar": false, "nearest_neighbours_Å": {"Ni–Rh": 2.56, "Ni–Ni": 2.57, "Rh–Cu": 2.6}, "neighbours": {"Ni1": "8 Rh (4 at 2.59 and 4 at 2.60 Å) and 4 Ni at 2.64 Å [cuboctahedron]", "Ni2": "8 Rh (2 at 2.56, 4 at 2.60 and 2 at 2.65 Å), 2 Ni at 2.57 Å and 2 Cu at 2.66 Å [cuboctahedron]", "Ni3": "4 Ni (2 at 2.57 and 2 at 2.64 Å) and 8 Rh (6 at 2.59 and 2 at 2.60 Å) [cuboctahedron]", "Rh1": "6 Ni (2 at 2.59, 2 at 2.60 and 2 at 2.65 Å), 2 Cu at 2.61 Å and 4 Rh at 2.62 Å [cuboctahedron]", "Rh2": "7 Ni (1 at 2.56, 3 at 2.59 and 3 at 2.60 Å), 1 Cu at 2.60 Å and 4 Rh (2 at 2.62 and 2 at 2.63 Å) [cuboctahedron]", "Cu": "8 Rh (4 at 2.60 and 4 at 2.61 Å) and 4 Ni at 2.66 Å [cuboctahedron]"}, "shortest_distances_of_other_pairs_Å": {"Cu–Cu": 3.71}, "lowest_mixture_of_other_formulas": [{"formula": "Ni4Rh", "space_group": "I4/m", "share_of_atoms": 0.521, "formation_energy_eV_per_atom": -0.002, "structure_is_from": "Alexandria"}, {"formula": "Rh", "share_of_atoms": 0.396}, {"formula": "Cu", "share_of_atoms": 0.083}], "energy_above_that_mixture_meV_per_atom": 56}, "run_times": {"relaxation_and_ground_state": ["The learned potential PET-OMat, first guess at the structure, which DFT may not use (12 atoms): 10 s on 4 vCPUs (Intel Xeon).", "r²SCAN single point, 2 runs (12 atoms): 17 s (72 k-points, spin-polarised) and 18 s (288 k-points, light settings) on 4 vCPUs (Intel Xeon).", "r²SCAN single point, 37 runs (spin-polarised): from 7 s (12 atoms, 288 k-points, light settings) to 43 s (24 atoms, 300 k-points) on 16 vCPUs, summing to 11 min.", "r²SCAN relaxation, 5 runs (spin-polarised): from 20 s (12 atoms, 288 k-points, 6 steps) to 48 s (12 atoms, 675 k-points, 6 steps) on 16 vCPUs, summing to 2.5 min.", "r²SCAN single point with band energies (12 atoms, 675 k-points, bands at 233 k-points, spin-polarised): 43 s on 16 vCPUs (Intel Xeon).", "Together these used 4.0 vCPU-hours."]}}